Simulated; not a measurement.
{"formula": "ZnNiTiO4", "space_group": "P4_122", "property": "band gap", "method": {"name": "HSE06, without phonons or spin–orbit coupling", "program": "dft", "known_error": "In our tests on 44 magnetic insulators of 3d metals, HSE06 missed the measured gap, mostly an edge of absorption, by 0.7 eV on average, and was usually too wide."}, "notes": ["Whether the gap is direct is judged in the zone of the magnetic cell, which is twice as large as the crystal's primitive cell and folds its bands.", "Excitations within a partly filled d shell can absorb light far below this gap.", "The remaining notes are on the crystal's structure and ground state.", "r²SCAN+U can choose the wrong magnetic order, or give one to a crystal that really has none."], "values": {"band_gap_eV": 3.87, "gap_type": "indirect", "least_direct_gap_eV": 3.97, "sizes_of_the_largest_moments_within_atomic_spheres_μB": {"Ni": 1.7}}, "structure": {"cell": {"a": 5.955, "c": 8.371}, "sites": [["Zn", "4c", 0.2508, 0.2508, 0.375], ["Ni", "4a", 0, 0.2498, 0], ["Ti", "4b", 0.5, 0.2347, 0], ["O", "8d", 0.0236, 0.261, 0.7529], ["O", "8d", 0.2622, 0.4836, 0.9842]], "relaxed_in": "r²SCAN+U (U = 2.4 eV on Ni and 1.4 eV on Ti)", "starting_structure": "a guess, made by putting other elements into another crystal's structure, and relaxing or resizing it with learned potentials"}, "ground_state": {"method": "r²SCAN+U", "program": "dft", "energy_above_hull_meV_per_atom": 0, "band_gap_eV": 2.8, "magnetic_order": "antiferromagnetic"}, "run_times": {"this_property": ["HSE06 single point with band energies (56 atoms, 8 k-points, bands at 3 k-points, spin-polarised): 2.2 min on 32 vCPUs (AMD EPYC)."]}}